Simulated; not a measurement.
{"formula": "Nb4VSi3", "space_group": "I4/mcm", "property": "Bader charges", "method": {"name": "r²SCAN, with Bader's analysis of the density", "program": "our DFT code", "known_error": "In our tests on over 100 crystals, our DFT code's and VASP's mean charges of an element differed by 0.01 e in the median, and by about 0.3 e at most, in perchlorates, where our DFT code's match a calculation with all the electrons."}, "notes": ["Sites are numbered by element in the order of the structure's list, and are given only where an element's atoms differ by 0.05 e or more.", "A Bader charge is not an oxidation state: in a salt it's usually smaller, and in an alloy it also counts how the atoms share the space.", "Our own script averages the atoms' charges, and gives any maximum of the density on a bond between two like atoms of a non-metal or metalloid to those atoms.", "Electrons between the atoms, as in an electride, count as an atom's unless the density has a maximum there."], "caution": "The crystal's structure or ground state is in some doubt; see the notes after the results.", "structure": {"cell": {"a": 9.955, "c": 4.945}, "sites": [["Nb", "16k", 0.0791, 0.2202, 0], ["V", "4b", 0, 0.5, 0.25], ["Si", "4a", 0, 0, 0.25], ["Si", "8h", 0.1567, 0.6567, 0]], "relaxed_in": "r²SCAN", "starting_structure": "a calculated one from the Alexandria database"}, "values": {"mean_charges_e": {"Nb": 0.78, "V": 0.73, "Si": -1.28}, "charges_of_unlike_sites_e": {"Si1": -1.1, "Si2": -1.37}, "mean_basin_volumes_Å3": {"Nb": 14.8, "V": 11.2, "Si": 17.4}}, "ground_state": {"method": "r²SCAN", "program": "our DFT code", "energy_above_hull_meV_per_atom": 10, "magnetic_order": "antiferromagnetic", "kind_of_order_is_decided_in_this_method": false}, "notes_on_the_results": {"notes": ["The remaining notes are on the crystal's structure and ground state.", "The magnetic order is undecided, since the lowest states are too close to rank with confidence. Only some starts reach its moments, and DFT often gives such a metal moments that the real one lacks, so this one's may not be real."]}, "run_times": {"this_property": ["Our DFT code, r²SCAN single point with Bader charges (16 atoms, 360 k-points, spin-polarised): 75 s on 16 vCPUs (AMD EPYC)."]}}